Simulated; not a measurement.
{"step": "CH2C(CH2)N* → CH2C(CH)N* + H*", "face": "NiSi(010)", "about": "Part of a network of reactions for the thermal atomic layer deposition of NiSi on itself. The slab was cut from the crystal at rev-vdW-DF2's lattice (a = 5.156, b = 3.364, c = 5.600 Å), and is 6.7 Å thick, with its lowest 40% of atoms held and Ni and Si outermost. In rev-vdW-DF2 its surface energy is 16% above that of the lowest face that was tried, (111), at chemical potentials midway between those of the film's equilibria with its two neighbouring solids. In rev-vdW-DF2's tests of this slab with Cl, CO and an adatom, a finer k-mesh than the energies' moved an energy of adsorption by up to 0.01 eV (0.9%), a wider cell (where the site was the same) by 0.05 eV (3.9%), and more held layers by 0.03 eV (2.3%), where the percentages are of those energies' mean size. Large adsorbates in the wide cell also shift the top atoms sideways, by up to 0.5 Å, which those tests don't cover. ", "method": "Plane-wave PAW DFT in our DFT code. rev-vdW-DF2 made the structures and vibrations, from starts that learned potentials proposed, and r²SCAN+rVV10, optB88-vdW and RPBE are single points on those structures. optB88-vdW is close kin to rev-vdW-DF2, so their agreement shows little, and RPBE has no dispersion, so it binds large fragments too weakly. A star marks what is adsorbed. Each fragment is alone in its cell on a clean face, where a film that grows is crowded and rough. Energies are electronic, with no zero-point energy unless they say so. The slab is Ni40Si40, with its lowest 32 atoms held, in a cell of 1.16 nm² by 22.5 Å, with a dipole correction. Its k-mesh is 2×2 shifted for structures and 3×3 shifted for energies, which are extrapolated from a Gaussian smearing of 0.2 eV. Each energy had a search for lower electronic states. rev-vdW-DF2's also tested for a magnet, and the other methods have spin only where it found one. Wavenumbers are with the slab held still, so by the reduced mass the stretch of a bond to one of its atoms is too low, by up to about half where that atom is much the lighter. Reactants and products are each at their lowest found, and apart, from runs that aren't among those timed here. Atoms count as bonded within 1.22 times the sum of their covalent radii plus 0.1 Å, and hollows of different stacking aren't told apart.", "search": "The learned potential PET-MAD began 18 scans and 40 guesses with the bonds half made, and refined the lowest, which it also tried at 24 other places. Another learned potential climbed from 32 copies of the lowest tops. DFT tried 1 of the lowest paths, and a lower one may exist. Moves between sites and conformers are taken to be faster than the step. One calculator jumped between all these structures, which is the likely cause of any warning on its trajectory's energy.", "known_errors": ["Against 15 barriers of small molecules on Ru, Rh, Ir and NiAl, derived from measurements (three are those of functionals that match molecular beams, one of them RPBE), the mean absolute error was 0.41 eV (46% of the mean size) in rev-vdW-DF2, 0.50 (55%) in r²SCAN+rVV10, 0.35 (39%) in optB88-vdW and 0.16 (18%) in RPBE. On average rev-vdW-DF2 put the 7 from the gas 0.56 eV (77%) too low, the 5 splittings on the surface 0.29 eV (31%) too low and the 3 recombinations 0.28 eV (22%) too high. In rev-vdW-DF2, 29 differences between them of over 0.2 eV (0.87 on average) were 58% off, and 86% had the right sign. So rev-vdW-DF2 missed our pass mark (0.2 eV and 25%, with differences under 50% off and 85% right in sign). RPBE met it. Trends between faces are barely tested. No measured case had a halogen, a precursor or a large ligand, or was on Mo or a silicide.", "A random 162 steps were searched again on PET-MAD alone, about three times as hard and from another seed. In rev-vdW-DF2 its top was over 0.1 eV lower (about 14% of a typical barrier) in 24, and that much higher in 11. Only 10 of the lower ones were converged saddles that lead to the products, and those were at most 0.5 eV lower.", "As a test of the program alone, VASP made r²SCAN+rVV10 single points on the same structures for 1099 steps of smaller fragments without spin. Its barriers differed from our DFT code's by a mean 0.004 eV (0.6% of their mean size), and by at most 0.03."], "outcome": "The top is a saddle that was converged on DFT's forces, with a negative curvature along its mode. DFT relaxations from its two sides gave the structures before and after it. Those could stop at 0.05 eV/Å, so either may be a shelf and no true minimum.", "top_above_the_reactants_eV": {"rev-vdW-DF2": 1.2, "r²SCAN+rVV10": 1.24, "optB88-vdW": 1.25, "RPBE": 1.31, "range": "0.11 eV, 9% of their mean size (0.05 eV without RPBE)"}, "reaction_energy_eV": {"rev-vdW-DF2": 0.55, "r²SCAN+rVV10": 0.51, "optB88-vdW": 0.56, "RPBE": 0.66, "range": "0.15 eV, 26% of their mean size (0.05 eV without RPBE)", "signs": "agree"}, "rates": {"about": "By transition-state theory, at kT/h over the highest in free energy of the top and the two sides, with no tunnelling, diffusion or count of equivalent paths. Where two fragments meet, a constant is per site, and is to be multiplied by both coverages. The adsorbate's atoms vibrate harmonically on a rigid slab, with imaginary modes and those under 50 cm⁻¹ raised to that, which understates the entropy of what is loosely bound.", "°C": [200, 300, 400], "forward": {"rev-vdW-DF2_zero_point_change_to_the_top_eV": -0.16, "rev-vdW-DF2_prefactor_over_the_top_at_300_°C_per_s": "5.8e+12", "log10_rate_constant_per_s": {"rev-vdW-DF2": [1.7, 3.7, 5.1], "r²SCAN+rVV10": [1.2, 3.2, 4.7], "optB88-vdW": [1.1, 3.1, 4.6], "RPBE": [0.4, 2.6, 4.2], "range": [1.3, 1.1, 0.9], "range_without_RPBE": [0.6, 0.6, 0.5]}}, "backward": {"rev-vdW-DF2_zero_point_change_to_the_top_eV": -0.04, "rev-vdW-DF2_prefactor_over_the_top_at_300_°C_per_s": "6.1e+12", "log10_rate_constant_per_s": {"rev-vdW-DF2": [6.2, 7.4, 8.2], "r²SCAN+rVV10": [5.4, 6.7, 7.6], "optB88-vdW": [5.8, 7.0, 7.9], "RPBE": [6.2, 7.4, 8.2], "range": [0.8, 0.7, 0.6], "range_without_RPBE": [0.8, 0.7, 0.6]}}}, "in_rev-vdW-DF2": {"apart": {"CH2C(CH2)N*": "C to 1 Si; C to 1 Ni; N to 2 Si", "CH2C(CH)N*": "C to 1 Ni and 1 Si; C to 1 Ni (×2); N to 2 Si", "H*": "H to 1 Si"}, "along_the_path": {"before": {"eV_against_the_top_on_the_structures_mesh": -1.21, "parting_C1–H3_Å": 1.09, "bonded": "C to 1 Ni; C to 1 Si; N to 2 Si"}, "top": {"eV_against_the_top_on_the_structures_mesh": 0.0, "parting_C1–H3_Å": 2.02, "bonded": "C to 2 Ni; H to 1 Ni; C to 1 Si; N to 2 Si"}, "after": {"eV_against_the_top_on_the_structures_mesh": -0.37, "parting_C1–H3_Å": 3.0, "bonded": "C to 2 Ni; H to 2 Ni; C to 1 Si; N to 2 Si"}}, "at_the_top": {"bonds_to_the_slab_Å": {"C1–Ni(s)": [1.87, 2.06], "H3–Ni(s)": [1.48], "C5–Si(s)": [1.98], "N8–Si(s)": [1.84, 1.88]}, "own_bonds_Å": {"C1–H2": 1.1, "C1–C4": 1.45, "C4–C5": 1.49, "C5–H6": 1.1, "C5–H7": 1.1, "C4–N8": 1.35}, "bader_charge_e": -2.06, "bader_charges_e": {"C1": -0.28, "H2": 0.04, "H3": -0.09, "C4": 0.46, "C5": -0.57, "H6": 0.04, "H7": 0.03, "N8": -1.71}, "work_function_eV": {"clean": 5.01, "with_it": 4.61}, "d_band_centre_of_the_bonded_atoms_when_clean_eV": -1.77, "largest_move_of_a_slab_atom_Å": 0.98, "wavenumbers_cm-1": "501i 238 279 316 343 388 414 449 604 659 701 730 762 906 995 1006 1092 1232 1321 1387 1873 2950 2979 3020", "structure_Å": "C1 0.00 0.00 1.51; H2 -0.49 0.53 2.35; H3 -0.58 -1.93 1.76; C4 1.45 0.01 1.55; C5 2.05 1.34 1.80; H6 1.52 1.88 2.60; H7 3.14 1.35 1.98; N8 2.16 -1.00 0.99; Ni(s) -0.67 1.09 -0.09; Ni(s) -0.80 -1.30 0.43; Si(s) 1.50 2.12 0.08; Si(s) 3.56 -0.50 -0.10; Si(s) 1.26 -2.31 -0.01"}}, "notes_on_the_results": {"doubts": ["The top moves an atom of the slab by 0.98 Å, so it doesn't simply lie on the face as that was cut."]}, "run_times": ["a search for a fragment's poses with the learned potential PET-MAD (88 atoms): 629 s on 16 vCPUs (Intel Xeon).", "a search for a step's saddles with the learned potential PET-MAD (88 atoms): 1,022 s on 16 vCPUs (AMD EPYC).", "rev-vdW-DF2 search for a saddle and its ends in our DFT code, with the learned potential PET-MAD choosing the steps (88 atoms): 582 s on 16 vCPUs (AMD EPYC).", "rev-vdW-DF2 relaxation of a slab in our DFT code (80 atoms): 40 s on 16 vCPUs (Intel Xeon).", "rev-vdW-DF2 single point on a slab in our DFT code, with a search for lower electronic states, 3 runs (80 to 88 atoms): 25 to 288 s each on 16 vCPUs (AMD EPYC, Intel Xeon).", "r²SCAN+rVV10 single point on a slab in our DFT code, with a search for lower electronic states, 2 runs (80 to 88 atoms): 243 to 523 s each on 16 vCPUs (Intel Xeon).", "optB88-vdW single point on a slab in our DFT code, with a search for lower electronic states, 2 runs (80 to 88 atoms): 48 to 61 s each on 16 vCPUs (AMD EPYC, Intel Xeon).", "RPBE single point on a slab in our DFT code, with a search for lower electronic states, 2 runs (80 to 88 atoms): 28 to 30 s each on 16 vCPUs (AMD EPYC).", "searches for saddles and their ends with a learned potential, and not DFT (88 atoms): 15 s on one shared H100.", "rev-vdW-DF2 force constants of an adsorbate by finite differences in our DFT code, 2 runs (88 atoms): 336 to 346 s each on 16 vCPUs (AMD EPYC)."]}